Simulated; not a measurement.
{"formula": "Na3VB6O13", "space_group": "P2_12_12_1", "property": "relaxed structure and ground state", "method": {"name": "optB88-vdW", "program": "VASP 6.6.1", "in_general": "The crystal is relaxed with density functional theory in VASP, a plane-wave PAW code, using optB88-vdW, a nonlocal van der Waals functional, with spin. DFT starts from a learned potential's guess (PET-MAD or PET-OMat) where that lies near the starting structure, and from the starting structure too where the guess goes far. A few collinear magnetic orders are tried wherever a moment survives, and the relaxation keeps the starting symmetry unless such an order lowers it. All this is at 0 K, for perfectly ordered crystals, without zero-point energy, spin–orbit coupling or a Hubbard U. VASP gives the energies, forces and stresses, and our own optimiser moves the atoms and the cell, with the stress corrected for the finite cutoff."}, "structure": {"cell": {"a": 7.665, "b": 10.232, "c": 12.45}, "sites": [["Na", "4a", 0.1338, 0.0034, 0.0174], ["Na", "4a", 0.2331, 0.2897, 0.2654], ["Na", "4a", 0.2445, 0.7256, 0.2637], ["V", "4a", 0.0497, 0.9903, 0.7467], ["B", "4a", 0.0359, 0.6298, 0.0791], ["B", "4a", 0.0361, 0.3707, 0.0778], ["B", "4a", 0.0923, 0.0013, 0.2723], ["B", "4a", 0.1936, 0.2735, 0.5061], ["B", "4a", 0.1958, 0.7264, 0.5055], ["B", "4a", 0.2299, 0.5013, 0.9429], ["O", "4a", 0.0263, 0.8458, 0.806], ["O", "4a", 0.027, 0.1175, 0.3091], ["O", "4a", 0.0447, 0.103, 0.8429], ["O", "4a", 0.0338, 0.8844, 0.3121], ["O", "4a", 0.1036, 0.8404, 0.4971], ["O", "4a", 0.1162, 0.5004, 0.043], ["O", "4a", 0.1113, 0.1564, 0.4913], ["O", "4a", 0.1245, 0.5165, 0.8443], ["O", "4a", 0.1517, 0.3852, 0.4484], ["O", "4a", 0.1693, 0.729, 0.0772], ["O", "4a", 0.1729, 0.2734, 0.0807], ["O", "4a", 0.1699, 0.6209, 0.4375], ["O", "4a", 0.2246, 0.0015, 0.1963]], "relaxed_in": "optB88-vdW", "starting_structure": "a measured one from the Crystallography Open Database", "before_relaxation": {"space_group": "P2_12_12_1", "cell": {"a": 7.736, "b": 10.188, "c": 12.57}, "sites": [["Na", "4a", 0.1306, 0.0018, 0.0246], ["Na", "4a", 0.2315, 0.2884, 0.2622], ["Na", "4a", 0.236, 0.721, 0.2615], ["V", "4a", 0.0479, 0.9927, 0.7483], ["B", "4a", 0.0315, 0.6298, 0.0751], ["B", "4a", 0.0324, 0.3701, 0.0746], ["B", "4a", 0.096, 0.0005, 0.2776], ["B", "4a", 0.1987, 0.2742, 0.5053], ["B", "4a", 0.1994, 0.726, 0.5051], ["B", "4a", 0.225, 0.5015, 0.9411], ["O", "4a", 0.0269, 0.8519, 0.8116], ["O", "4a", 0.0315, 0.117, 0.3147], ["O", "4a", 0.0365, 0.1083, 0.8386], ["O", "4a", 0.0358, 0.884, 0.3163], ["O", "4a", 0.108, 0.8393, 0.4981], ["O", "4a", 0.11, 0.4998, 0.0392], ["O", "4a", 0.1118, 0.1585, 0.4954], ["O", "4a", 0.124, 0.5103, 0.8428], ["O", "4a", 0.1614, 0.3841, 0.4459], ["O", "4a", 0.1652, 0.7283, 0.0754], ["O", "4a", 0.1669, 0.2728, 0.077], ["O", "4a", 0.1709, 0.6195, 0.4392], ["O", "4a", 0.2247, 0.0007, 0.2017]]}}, "values": {"volume_Å3_per_atom": 10.61, "density_g_per_cm3": 2.67, "formation_energy_eV_per_atom": -2.568, "band_gap_eV": 3.35, "least_direct_gap_eV": 3.35, "magnetic_order": "none"}, "measured": ["The calculation began from the structure of COD 4502270 (Fan et al., Crystal Growth & Design, 2009, doi:10.1021/cg900877h)."], "notes_on_the_results": {"notes": ["Relaxed Na₃VB₆O₁₃: space group P2_12_12_1, 92 atoms in the primitive cell, 10.61 Å³ per atom, 2.67 g/cm³", "Neighbours: Na1 has 9 O at 2.33 to 3.19 Å [3 more O at 3.77 to 3.87 Å]. Na2 has 7 O (6 at 2.35 to 2.56 and 1 at 2.95 Å) [1 more O at 3.07 Å]. Na3 has 8 O at 2.37 to 2.95 Å [1 more O at 3.32 Å]. V has 4 O (2 at 1.66, 1 at 1.77 and 1 at 1.84 Å) [VO₄ tetrahedron, uneven bonds, angles 104 to 119°]. B1, B2 and B6 have 4 O at 1.44 to 1.53 Å. B3, B4 and B5 have 3 O at 1.37 to 1.39 Å. O1 and O3 have 1 V at 1.66 Å and 3 Na (2 at 2.36 to 2.58 and 1 at 2.95 to 3.19 Å). O2, O4, O9 and O12 have 2 B at 1.37 to 1.48 Å (121 to 124° apart) and 2 Na at 2.37 to 2.68 Å. O5 and O7 have 2 B at 1.37 to 1.45 Å (127 to 128° apart) and 1 Na at 2.57 to 2.58 Å. O6 has 3 B (2 at 1.52 and 1 at 1.53 Å). O8 and O13 have 1 B at 1.39 to 1.48 Å, 1 V at 1.77 to 1.84 Å (B–O–V 117 to 158°) and 2 Na (1 at 2.33 to 2.47 and 1 at 2.85 to 2.95 Å). O10 and O11 have 2 B at 1.37 to 1.45 Å (121 to 123° apart) and 2 Na (1 at 2.35 to 2.39 and 1 at 2.89 to 2.92 Å). The shortest Na–B distance is 2.90 Å, Na–V 3.22 Å and Na–Na 3.74 Å.", "DFT ends in this structure both from the starting structure and from a learned potential's guess.", "Formation energy: −2.568 eV per atom, from bcc Na (space group Im-3m), bcc V (space group Im-3m), α-rhombohedral B (space group R-3m) and O₂ molecules.", "Magnetism: no moments survive from a start with parallel spins.", "Band gap (optB88-vdW): 3.35 eV, direct, at Γ."]}, "run_times": {"this_calculation": ["The learned potential PET-OMat, first guess at the structure, which DFT may not use (92 atoms): 46 s on 4 vCPUs (AMD EPYC).", "VASP, optB88-vdW single point, 3 runs (92 atoms): from 13 min (8 k-points, spin-polarised, light settings) to 22 min (24 k-points) on 32 vCPUs, summing to 48 min.", "The learned potential PET-OMat, finite-difference Hessian to precondition DFT's relaxation, 2 runs (92 atoms): 42 to 45 s each on 4 vCPUs (AMD EPYC).", "VASP, optB88-vdW relaxation, 2 runs (92 atoms): 36 min (4 k-points, 5 steps) and 57 min (8 k-points, 8 steps) on 32 vCPUs (AMD EPYC).", "VASP, optB88-vdW single point with band energies (92 atoms, 12 k-points, bands at 49 k-points): 72 min on 32 vCPUs (Intel Xeon).", "Together these used 114 vCPU-hours."]}}